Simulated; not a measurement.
{"formula": "WO2F2", "space_group": "Cmcm", "property": "refractive index and optical absorption", "method": {"name": "r²SCAN+rVV10 by independent particles, moved to HSE06's gap, without excitons, local fields, phonons or spin–orbit coupling", "program": "dft", "known_error": "In our tests on 54 crystals with direct gaps over 1.2 eV, it missed the refractive index measured below the gap by 3% on average, while Abbe numbers were about a quarter too high, and absorption near the edge was often only half the measured."}, "notes": ["Local fields would lower the index and the absorption most for light polarised perpendicular to its layers. In our tests on four layered semiconductors, that index less the one within the layers was 0.2 to 0.6 too high, so a large birefringence may be half the real one, and a small one many times too small or of the wrong sign. If p, d or f levels of W form a band edge, spin–orbit coupling mixes them, which can shrink the spread between polarisations.", "The onsets share the error of HSE06's gap. In our tests on 35 oxides of early transition metals to which it gave over 4 eV, HSE06's gap was always wider than the measured one, mostly an edge of absorption, by 1.0 eV on average.", "Coordinates of k are in the reciprocal axes of the conventional cell.", "The remaining notes are on the crystal's structure and ground state.", "In a wide-gap oxide of Ti, V, Nb, Ta, Mo or W, the gap in r²SCAN+rVV10 is typically 0 to 15% below the measured edge of absorption, by our tests.", "With spin–orbit coupling a gap in r²SCAN+rVV10 is usually too narrow, so it needn't be nearer the real one than the gap without."], "caution": "Some of these results are doubtful; see the notes after them.", "values": {"refractive_index_at_long_wavelengths": 1.98, "electronic_permittivity": 3.92, "refractive_index_at_589_nm": 2.03, "refractive_index_at_589_nm_by_polarisation": {"along a": 2.19, "along b": 2.03, "along c": 1.84}, "birefringence_at_long_wavelengths": 0.31, "birefringence_at_589_nm": 0.347, "abbe_number": 29, "onset_of_direct_absorption_at_1_per_μm_eV": 5.53, "onset_above_band_gap_eV": 1.3, "onset_of_direct_absorption_at_10_per_μm_eV": 5.53, "direct_absorption_at_589_nm_per_μm": 0, "efficiency_of_an_ideal_solar_cell_0.5_μm_thick_by_direct_absorption_percent": 0.0}, "structure": {"cell": {"a": 5.44, "b": 5.481, "c": 8.343}, "sites": [["W", "4c", 0, 0.1834, 0.25], ["O", "8g", 0.2485, 0.9797, 0.25], ["F", "8f", 0, 0.2532, 0.0323]], "relaxed_in": "r²SCAN+rVV10", "starting_structure": "a calculated one from the Materials Project"}, "ground_state": {"method": "r²SCAN+rVV10", "program": "dft", "energy_above_hull_meV_per_atom": 0, "magnetic_order": "none"}, "notes_on_the_results": {"notes": ["Every transition is moved up by 1.04 eV, which makes the least direct gap 5.53 eV, as in HSE06. The band gap in HSE06 is 4.23 eV, and without phonons nothing is absorbed between the two.", "The transition across r²SCAN+rVV10's least direct gap, at a point near k = (0.2, 0, 0), is allowed: its Kane energy 2|p|²/m is 3.72 eV, as a mean over polarisations (8.2 along a, 3.0 along b and 0.00 along c). Several states lie at each end, and the Kane energy is summed over those at one end.", "Some polarisation reaches 1 per μm at 5.53 eV, and at 5.90 eV all of them do, a spread of 0.38 eV. By axis, it is first reached at 5.53 eV along a, 5.53 eV along b and 5.90 eV along c.", "Up to 13 eV, the mean ε₂, smoothed, has peaks of 12 at 6.6 eV and 5.0 at 10.1 eV.", "Spin–orbit coupling, which is left out, narrows the least direct gap by 0.26 eV, and may move the onsets by as much."]}, "run_times": {"this_property": ["HSE06 single point with band energies (10 atoms, 75 k-points, bands at 7 k-points): 12 s on 16 vCPUs (AMD EPYC).", "r²SCAN+rVV10 single point with independent-particle optics, 2 runs (10 atoms, 128 k-points): 19 s (1 k-point for the optics, 28 empty bands) and 4.1 min (39 empty bands) on 4 vCPUs (Intel Xeon).", "Together these used 21 vCPU-minutes."]}}